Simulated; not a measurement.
{"fragment": "RhCl(CO)2", "formula": "RhC2O2Cl", "covered_by": "Cl*, 6 in the cell, or 5.6 a nm²", "face": "Rh(211)", "about": "Part of a network of reactions for the thermal atomic layer deposition of Rh on itself. The slab was cut from the crystal at rev-vdW-DF2's lattice (a = 3.811 Å), and is 8.4 Å thick, with its lowest 50% of atoms held. It has (111) terraces three atoms wide, between (100) steps. In rev-vdW-DF2's tests of this slab with Cl, CO and an adatom, a finer k-mesh than the energies' moved an energy of adsorption by up to 0.02 eV (1.3%), a wider cell (where the site was the same) by 0.006 eV (0.4%), and more held layers by 0.03 eV (1.7%), where the percentages are of those energies' mean size. The clean slab has no moment in rev-vdW-DF2, but r²SCAN+rVV10 has a magnetic state that is 2 meV an atom lower, which isn't used.", "method": "Plane-wave PAW DFT in our DFT code. rev-vdW-DF2 made the structures and vibrations, from starts that learned potentials proposed, and r²SCAN+rVV10, optB88-vdW and RPBE are single points on those structures. optB88-vdW is close kin to rev-vdW-DF2, so their agreement shows little. RPBE has no dispersion, so it binds large fragments too weakly, to the slab and to each other. A star marks what is adsorbed. Energies are electronic, with no zero-point energy unless they say so. PET-MAD ran with D3 dispersion. The slab is Rh72, with its lowest 36 atoms held, in a cell of 1.07 nm² by 25 Å, with a dipole correction. Its k-mesh is 2×2 shifted for structures and 3×3 for energies, which are extrapolated from a Gaussian smearing of 0.2 eV. Each energy had a search for lower electronic states. rev-vdW-DF2's also tested for a magnet, and the other methods have spin only where it found one. In a bond or a structure the slab's atoms are marked (s) and the layer's (l), and z is from the slab's highest atom under the layer alone. Atoms count as bonded within 1.22 times the sum of their covalent radii plus 0.1 Å, and hollows of different stacking aren't told apart. Wavenumbers are with the slab held still, so by the reduced mass the stretch of a bond to one of its atoms is too low, by up to about half where that atom is much the lighter. The layer is held still too, so the stretch of a heavy atom's bond to one of its light atoms can be several times too low. The layer's copies are spectators, and whatever the equation names is added to them. Every structure has that same count, which stay whole on the slab but are arranged anew, and its energy is taken against the layer alone, as its own search arranged it, which needn't be the lowest way. What is added can squeeze the spectators into the rest of a small cell, which can cost more than on a wide face at this coverage. Only a metal atom that is added, bare or in a complex, may bond to spectators, and not if one of its ligands is their like. Any other bond to one counts as another species, and so as another step. Whether such a layer would form, or last at a process's temperature, isn't tested here.", "the_layer_alone_in_rev-vdW-DF2": {"copies_by_their_bonds": {"Cl to 3 Rh": 3, "Cl to 2 Rh": 3}}, "known_errors": ["Against 9 binding energies of H, O and small molecules on Ru, Rh and Ir, derived from measurements, the mean absolute error was 0.33 eV (29% of the mean size) in rev-vdW-DF2, 0.49 (43%) in r²SCAN+rVV10, 0.33 (29%) in optB88-vdW and 0.29 (25%) in RPBE. In rev-vdW-DF2, all of them were too strong. RPBE's error is mostly that of NH₃ and two alkanes, which it binds too weakly or not at all. In rev-vdW-DF2, 7 differences between them of over 0.2 eV (0.61 on average) were 25% off, and 100% had the right sign. So rev-vdW-DF2 missed our pass mark (0.2 eV and 25%, with differences under 50% off and 85% right in sign). Trends between faces are barely tested. No measured case had a halogen, a precursor or a large ligand, or was on Mo or a compound.", "In all 26 whole reactions that were checked against tabulated enthalpies (of metal halides, carbonyls and RuO₄), all four methods put the way from the gaseous precursor to the film too far uphill, by a mean 1.6 to 1.9 eV a molecule (47% to 57% of the mean size). Their spread doesn't show this error, and how it's shared among the steps is unknown.", "That check is of clean faces. Among spectators only two values were checked, water's binding among O on Ru and CO's barrier to burning among O on Rh (with 0.44 of a layer, against the measured 0.5), and the mean absolute error was 0.18 eV (20% of the mean size) in rev-vdW-DF2, 0.33 (37%) in r²SCAN+rVV10, 0.18 (21%) in optB88-vdW and 0.27 (30%) in RPBE. These are too few for a pass.", "A lower arrangement may exist. A fragment that is no step's reactant has seldom had such a start.", "Of 161 random states and tops on covered faces, a search twice as long from another seed found one lower by over 0.1 eV for 29 (18%), by 1.12 eV at most, and only a higher one for 25. It found one for 1 of the 2 that had none.", "In 14 random cases with no spin in the narrower cells, VASP's r²SCAN+rVV10 gave the saddles' heights over their two ends within 0.008 eV of this program's on average (1.0% of their mean size), and 0.04 eV at worst."], "search": "The learned potential PET-MAD relaxed 56 starts, and then 32 changes to the lowest. The starts brought the free molecule down onto the layer or into a hole in it, or took its poses from the clean face, so a lower form may lie behind a barrier. Some were set aside, as it bonded to a spectator (26 starts). Another learned potential relaxed the lowest again. DFT relaxed 5 of the proposed structures.", "reaction": "RhCl(CO)2(g) → RhCl(CO)2*", "its_energy_eV": {"covered": {"rev-vdW-DF2": -3.15, "r²SCAN+rVV10": -3.68, "optB88-vdW": -3.07, "RPBE": -0.96, "range": "2.72 eV, 100% of their mean size (0.61 eV without RPBE)", "signs": "agree"}, "clean": {"rev-vdW-DF2": -4.38, "r²SCAN+rVV10": -4.92, "optB88-vdW": -4.29, "RPBE": -2.63}}, "rise_from_the_clean_face_eV": {"rev-vdW-DF2": 1.23, "r²SCAN+rVV10": 1.25, "optB88-vdW": 1.22, "RPBE": 1.68, "range": "0.46 eV, 34% of their mean size (0.03 eV without RPBE)", "signs": "agree"}, "in_rev-vdW-DF2": {"bonded": "Rh to 5 Rh; C to 1 Rh; Cl to 2 Rh", "bonded_on_the_clean_face": "Rh to 5 Rh; C to 1 Rh (×2); Cl to 3 Rh", "bonds_to_the_slab_Å": {"Rh1–Rh(s)": [2.67, 2.71, 2.73, 2.73, 2.75], "C2–Rh(s)": [2.0], "Cl6–Rh(s)": [2.46, 2.52]}, "own_bonds_Å": {"Rh1–C2": 2.01, "C2–O3": 1.17, "Rh1–C4": 1.87, "C4–O5": 1.15, "Rh1–Cl6": 2.53}, "bader_charge_e": -0.31, "bader_charges_e": {"Rh1": 0.34, "C2": 0.87, "O3": -1.06, "C4": 0.99, "O5": -1.09, "Cl6": -0.36}, "work_function_eV": {"the_layer_alone": 5.68, "with_it": 5.88}, "wavenumbers_cm-1": "63 70 85 92 116 122 139 176 202 216 363 377 410 433 458 471 1847 2002", "to_the_nearest_spectators_Å": ["C2–Cl(l) 3.23", "C4–Cl(l) 3.34", "Cl6–Cl(l) 3.56"], "structure_Å": "Rh1 0.00 0.00 0.87; C2 0.22 -1.76 1.82; O3 0.49 -2.13 2.89; C4 -0.93 0.82 2.27; O5 -1.54 1.26 3.14; Cl6 2.39 0.68 1.32; Rh(s) -1.01 0.85 -1.51; Rh(s) 1.06 -0.86 -1.47; Rh(s) 1.42 1.70 -0.77; Rh(s) -0.29 -2.60 0.08; Rh(s) -2.37 -0.83 -0.04; Rh(s) 3.51 0.01 -0.77; Cl(l) -1.74 -4.26 1.21; Cl(l) -0.80 4.07 1.53; Cl(l) 3.25 -2.76 0.95"}, "doubts": ["Some of these results are doubtful; see the notes after them."], "notes_on_the_results": {"doubts": ["In rev-vdW-DF2 2 of 5 starts of RhCl(CO)2* on the clean face didn't stay as they were. The lowest of those became Rh(CO)2* + Cl*, 0.30 eV below the given state, which may be short-lived.", "On PET-MAD 28 of 112 starts of RhCl(CO)2* on the clean face broke up, so it may split as it lands. Its state is only the lowest that stayed whole."]}, "run_times": ["a search for a fragment's layers with the learned potential PET-MAD (90 atoms): 3,252 s on 16 vCPUs (AMD EPYC).", "anneals by molecular dynamics, and relaxations with a learned potential, and not DFT (78 atoms): 102 s on one shared H100.", "relaxations with a learned potential, and not DFT, 2 runs (78 to 84 atoms): 1 to 2 s each on one shared H100.", "rev-vdW-DF2 relaxation of a slab in our DFT code, 10 runs (78 to 84 atoms): 85 to 635 s each on 16 vCPUs (AMD EPYC, Intel Xeon).", "rev-vdW-DF2 single point on a slab in our DFT code, with a search for lower electronic states, 7 runs (78 to 84 atoms): 26 to 700 s each on 16 vCPUs (AMD EPYC, Intel Xeon).", "a search for a fragment's poses with the learned potential PET-MAD (78 atoms): 1,270 s on 16 vCPUs (AMD EPYC).", "a search for a fragment's poses among spectators with the learned potential PET-MAD (84 atoms): 1,253 s on 16 vCPUs (Intel Xeon).", "r²SCAN+rVV10 single point on a slab in our DFT code, with a search for lower electronic states, 4 runs (78 to 84 atoms): 213 to 309 s each on 16 vCPUs (AMD EPYC, Intel Xeon).", "optB88-vdW single point on a slab in our DFT code, with a search for lower electronic states, 4 runs (78 to 84 atoms): 57 to 111 s each on 16 vCPUs (AMD EPYC, Intel Xeon).", "RPBE single point on a slab in our DFT code, with a search for lower electronic states, 4 runs (78 to 84 atoms): 53 to 104 s each on 16 vCPUs (AMD EPYC, Intel Xeon).", "rev-vdW-DF2 force constants of an adsorbate by finite differences in our DFT code (84 atoms): 623 s on 16 vCPUs (AMD EPYC).", "rev-vdW-DF2 relaxation with a molecule's height held in our DFT code, with the learned potential PET-MAD choosing the steps, 2 runs (84 atoms): 213 to 1,258 s each on 16 vCPUs (AMD EPYC, Intel Xeon)."]}